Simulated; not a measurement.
{"formula": "La3RhSn", "space_group": "Amm2", "property": "Mössbauer parameters", "of": {"nucleus": "119Sn"}, "method": {"name": "r²SCAN", "program": "dft", "known_error": "In our tests its isomer shifts missed 27 measured ones by 0.12 mm/s on average, and its splittings were typically a quarter off, and too large for tin(II)."}, "notes": ["The parameters are for atoms at rest. Velocities are for the γ ray of 23.87 keV. The splitting has the sign of eQVzz, for the excited level's tabulated quadrupole moment Q of −132 mb (Stone, IAEA, INDC(NDS)-0833, 2021).", "The hyperfine field rests on the calculated magnetic order, leaves out its orbital and dipolar parts, and isn't given as a value. At Sb in Pd₂MnSb it was 15% too large (Phys. Rev. C 13, OSTI 7362589).", "The isomer shift is against CaSnO₃ or SnO₂, from the density at the nucleus by a straight line that is fitted to the measured shifts of 27 sites. How well it ranks similar crystals hasn't been tested.", "Spin–orbit coupling is left out, which can move the gradients at and beside Sn. In our tests it moved some heavy elements' by next to nothing, and Bi's in Bi₂Se₃ by over half.", "The gradients are those of the magnetic state, whose order, uneven filling of the orbitals or slight distortion can give a site a gradient or an asymmetry that the structure's symmetry forbids.", "The remaining notes are on the crystal's structure and ground state.", "r²SCAN can give a metal moments that are too large, or that the real one lacks, and can choose the wrong order."], "structure": {"cell": {"a": 4.713, "b": 15.541, "c": 8.418}, "sites": [["La", "2a", 0, 0, 0], ["La", "2b", 0.5, 0, 0.3887], ["La", "4d", 0, 0.2219, 0.3861], ["La", "4e", 0.5, 0.1287, 0.7237], ["Rh", "4d", 0, 0.0846, 0.6011], ["Sn", "4e", 0.5, 0.1547, 0.1108]], "relaxed_in": "r²SCAN", "starting_structure": "a calculated one from the Open Quantum Materials Database"}, "values": {"sites": {"Sn": {"isomer_shift_mm_per_s": 1.86, "quadrupole_splitting_mm_per_s": 0.23, "Vzz_1e21_V_per_m2": -2.63, "asymmetry": 0.58, "Vzz_axis": "along c (towards a neighbouring La)", "contact_hyperfine_field_T": null}}}, "ground_state": {"method": "r²SCAN", "program": "dft", "energy_above_hull_meV_per_atom": 65, "magnetic_order": "ferromagnetic"}, "notes_on_the_results": {"notes": ["At Sn the calculation gives a contact hyperfine field of +1.9 T, counted as positive along the crystal's net spin moment.", "By Löwdin's projections, Sn's valence shell holds 1.40 s and 3.21 p electrons, of which the p orbital along the axis of Vzz holds 1.07 electrons, and the two across it 1.07 each on average. These counts move charge from anions to cations, so they compare only between sites with like neighbours, and to about 0.03 electron. In our tests an imbalance of under 0.2 electron followed the gradient poorly. In a few test crystals an s electron was worth about +3.6 mm/s of shift, and a p electron −0.4.", "The remaining notes are on the crystal's structure and ground state.", "Another structure of this formula, one from Alexandria in space group Pnma, lies 56 meV per atom below the crystal."]}, "run_times": {"this_property": ["r²SCAN single point with electric field gradients, 2 runs (10 atoms, spin-polarised): 78 s (600 k-points) and 4.1 min (1,344 k-points) on 16 vCPUs.", "r²SCAN single point (10 atoms, 396 k-points, spin-polarised): 2.1 min on 16 vCPUs (Intel Xeon).", "Together these used 2.0 vCPU-hours."]}}